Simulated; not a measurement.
{"formula": "ZnSiP2", "space_group": "I-42d", "property": "point defect", "of": {"defect": "interstitial Si"}, "method": {"name": "HSE06 supercell at one k-point, with the atoms held where r²SCAN left them after a search in PBEsol, and corrected for its size", "program": "VASP 6.6.1, with our DFT code for the band gap and the permittivities, and pydefect 0.10.1 for the correction", "known_error": "This sort of defect wasn't checked systematically, but donors' levels deeper than 0.1 eV were 0.3 eV from measured ones on average, and anion vacancies' 0.5 eV."}, "notes": ["Charges from +4 to −2 were calculated, in a supercell of 48 atoms whose images lie 10.0 Å apart. There, at one mean-value k-point, away from Γ, VASP relaxed 27 defect structures with PBEsol, and then, with r²SCAN, the best at each charge that the defect held. A relaxation stops, often at its first step in the second functional, once it is predicted to gain under 4 meV more in the first or 8 meV in the second, and that gain is counted. One that runs out of steps may have up to 50 meV left. The size correction (after Kumagai and Oba) uses a static permittivity of 11.2 to 11.3 by axis.", "The remaining notes are on the crystal's structure and ground state.", "The gap in r²SCAN is typically 20 to 30% too narrow, by our tests."], "structure": {"cell": {"a": 5.378, "c": 10.466}, "sites": [["Zn", "4a", 0, 0, 0], ["Si", "4b", 0, 0, 0.5], ["P", "8d", 0.2668, 0.25, 0.125]], "relaxed_in": "r²SCAN", "starting_structure": "a calculated one from the Open Quantum Materials Database"}, "values": {"host_band_gap_eV": 1.99, "stable_charges": [2, 0, -1], "transition_levels": [{"charges": "+2/0", "above_valence_band_eV": 1.12, "below_conduction_band_eV": 0.87}, {"charges": "0/-1", "above_valence_band_eV": 1.87, "below_conduction_band_eV": 0.12}]}, "ground_state": {"method": "r²SCAN", "program": "our DFT code", "energy_above_hull_meV_per_atom": 0, "magnetic_order": "none"}, "notes_on_the_results": {"notes": ["VASP then ran HSE06 on seven of the defect's structures and on the perfect cell, with the atoms held. Those are the states that were stable in r²SCAN or might become so, and the hybrid hasn't tested any other charge. The valence-band top is the perfect cell's highest level, moved by r²SCAN's step from its k-point to the true top, and the gap of 2.0 eV is HSE06's by our DFT code.", "As the Fermi level rises through the gap, the defect's charge goes from +2 to 0, then −1. (+2/0) lies 1.12 eV above the valence-band top and 0.87 eV below the conduction-band bottom. It takes more than one electron at once (negative U), and there the charge +1 lies 0.13 eV higher. (0/−1) lies 1.87 eV above the valence-band top and 0.12 eV below the conduction-band bottom.", "Counting from the valence-band top, the study from r²SCAN's energies, in the same gap, has (+2/0) at 1.08 eV; (0/−1) at 1.79 eV.", "At a charge of +2, it has 5 P at 2.41 to 2.77 Å, 2 Zn at 2.43 to 2.47 Å and 2 Si at 2.61 Å. At a charge of 0, it has 1 P at 2.13 Å and 2 Si at 2.30 Å, and one P atom has moved 2.0 Å away from it. At a charge of −1, with one unpaired electron and 66% of the atoms' spin on two P, one Zn and one Si, it has 2 Si at 2.29 Å, 1 P at 2.32 Å and 2 Zn at 2.41 to 2.47 Å, and one P atom has moved 2.2 Å away from it.", "Each charge's spin was chosen in PBEsol, at a k-point that splits degenerate levels, so a higher one may be the true one. Only its likeliest places were calculated, so a lower one may have been missed. At a charge of 0 and −1 it has pushed one P so far that it may have taken that atom's site, and left that atom as the interstitial. The two may then cost less apart. Only the nearest neighbours are listed, so longer bonds may be left out."]}, "run_times": {"this_property": ["Our DFT code, r²SCAN single point (8 atoms, 75 k-points): 4 s on 4 vCPUs (AMD EPYC).", "Our DFT code, HSE06 single point with band energies (8 atoms, 75 k-points, bands at 2 k-points): 25 s on 16 vCPUs (AMD EPYC).", "Our DFT code, r²SCAN single point with band energies (8 atoms, 147 k-points, bands at 4 k-points): 4 s on 4 vCPUs (AMD EPYC).", "Our DFT code, r²SCAN DFPT Γ-point phonons, permittivity and Born charges with their ground state (8 atoms, 5×5×5 k-mesh, further k-points of its own for the field's response): 18 s on 16 vCPUs (AMD EPYC).", "pydefect, finite-size charge corrections, 34 runs: 2 to 3 s each on 4 vCPUs (AMD EPYC), summing to 78 s.", "Its runs, timed or not, include those on the perfect crystal, and the semilocal search for the defect's structures."]}}